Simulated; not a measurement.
{"formula": "BaRu2AsP", "space_group": "I4mm", "property": "band gap", "method": {"name": "HSE06, without phonons or spin–orbit coupling", "program": "dft", "known_error": "In our tests HSE06 closed several narrow gaps, of up to 0.3 eV, and an optical one of 0.75 eV. A zero can also be false where the real crystal has a lower symmetry."}, "values": {"band_gap_eV": 0.0}, "structure": {"cell": {"a": 4.09, "c": 12.366}, "sites": [["Ba", "2a", 0, 0, 0], ["Ru", "4b", 0, 0.5, 0.2427], ["As", "2a", 0, 0, 0.3478], ["P", "2a", 0, 0, 0.6564]], "relaxed_in": "r²SCAN", "starting_structure": "a calculated one from the Open Quantum Materials Database"}, "ground_state": {"method": "r²SCAN", "program": "dft", "energy_above_hull_meV_per_atom": 0, "band_gap_eV": 0.0, "magnetic_order": "none"}, "run_times": {"this_property": ["HSE06 single point with band energies (5 atoms, 147 k-points, bands at 5 k-points): 22 s on 16 vCPUs (AMD EPYC)."]}}